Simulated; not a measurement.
{"formula": "La2Rh3Ga", "space_group": "R-3m", "property": "relaxed structure and formation energy", "method": {"name": "r²SCAN", "program": "dft", "known_error": "On alloys and other crystals with few anions or none in our tests, it missed measured formation enthalpies by 0.05 eV per atom and volumes by 1.5% on average. Its competing phases and elements may have used any of our builds. Put on one zero, their energies agreed within 0.13 meV per atom in nine of ten, but about one magnetic run in fifty ended in another state."}, "notes": ["A learned potential took the relaxation's first steps, and DFT finished it. No distortion of lower symmetry was looked for, except any that an order of spins or orbitals brings, so the crystal may be unstable against one.", "The hull is built from a list of measured and predicted phases of these elements, in the same method. Most of those were relaxed by a learned potential and then loosely by DFT, which in a few left the potential's cell as it was.", "In our tests the cohesive energies of 22 transition metals missed by 0.4 eV per atom on average, and a compound carries its elements' errors in proportion.", "The states at the Fermi level are averaged over about 0.1 eV.", "The formation energy is relative to double hcp La, fcc Rh and α-Ga.", "Our list of phases has no other structure of this formula, so none was compared."], "values": {"formation_energy_eV_per_atom": -0.864, "energy_above_hull_meV_per_atom": 0, "cohesive_energy_eV_per_atom": 5.37, "band_gap_eV": 0.0, "states_at_fermi_level_per_eV_per_atom": 0.38, "unenhanced_sommerfeld_coefficient_mJ_per_K2_per_mol_of_atoms": 0.9, "density_g_per_cm3": 9.53, "volume_Å3_per_atom": 19.06, "magnetic_order": "none", "dimensions_of_bonding": 3, "is_polar": false, "nearest_neighbours_Å": {"Rh–Ga": 2.59, "La–Rh": 2.89}, "neighbours": {"La": "9 Rh (3 at 2.89 and 6 at 3.30 Å), 4 La (1 at 3.21 and 3 at 3.42 Å) and 3 Ga at 3.35 Å", "Rh": "2 Ga at 2.59 Å (180° apart), 4 Rh at 2.88 Å and 6 La (2 at 2.89 and 4 at 3.30 Å) [icosahedron]", "Ga": "6 Rh at 2.59 Å and 6 La at 3.35 Å [icosahedron]"}, "lowest_mixture_of_other_formulas": [{"formula": "LaRh", "space_group": "P6_3/mmc", "share_of_atoms": 0.5, "formation_energy_eV_per_atom": -0.812, "structure_is_from": "Alexandria"}, {"formula": "LaRh3Ga2", "space_group": "P6/mmm", "share_of_atoms": 0.5, "formation_energy_eV_per_atom": -0.872, "structure_is_from": "the Materials Project"}], "energy_above_that_mixture_meV_per_atom": -22}, "structure": {"cell": {"a": 5.767, "c": 11.912}, "sites": [["La", "6c", 0, 0, 0.3653], ["Rh", "9d", 0.5, 0, 0.5], ["Ga", "3a", 0, 0, 0]], "relaxed_in": "r²SCAN", "before_relaxation": {"source": "a calculated one from the Alexandria database", "space_group": "R-3m", "cell": {"a": 5.782, "c": 12.041}, "sites": [["La", "6c", 0, 0, 0.367], ["Rh", "9d", 0.5, 0, 0.5], ["Ga", "3a", 0, 0, 0]]}}, "notes_on_the_results": {"notes": ["The relaxed crystal is itself among the listed phases, one from Alexandria.", "No lower state came from starting with parallel spins."]}, "run_times": {"relaxation_and_ground_state": ["The learned potential PET-MAD, first guess at the structure, which DFT may not use (6 atoms): 13 s on 4 vCPUs (AMD EPYC).", "r²SCAN single point, 2 runs (6 atoms): 9 s (7×7×7 k-mesh, light settings) and 10 s (80 k-points, spin-polarised) on 4 vCPUs (Intel Xeon).", "r²SCAN single point, 2 runs (6 atoms): 4 s (10×10×10 k-mesh) and 6 s (7×7×7 k-mesh, spin-polarised, light settings) on 16 vCPUs.", "r²SCAN single point (6 atoms, 7×7×7 k-mesh, spin-polarised, light settings): 3 s on one H100 GPU.", "r²SCAN relaxation (6 atoms, 7×7×7 k-mesh, 5 steps): 11 s on 4 vCPUs (Intel Xeon 6975P-C).", "r²SCAN single point with band energies (6 atoms, 500 k-points, bands at 247 k-points): 16 s on 4 vCPUs (Intel Xeon 6975P-C).", "Together these used 6.6 vCPU-minutes and 3 s of an H100."]}}